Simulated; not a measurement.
{"title": "the first reaction of Cl₂ near the Si–Si back bond of (*Si)SiCl₃, on Si₀.₅Ge₀.₅(100)-(2×1), with one Cl on each dimer atom (after 2 Cl₂)", "sort": "an etchant's first reaction at a bond", "process": "chemical etching, by neutral molecules or atoms in a vacuum, with no ions, light or solvent", "equation": "the surface + Cl₂(g) → Cl (near the surface, with no covalent bond to it) + Cl (on a further Si47), with none of the surface's bonds parted", "notation": "A star marks an atom that is bound to the rest of the solid, a dot a dangling bond, and (g) one molecule or atom in the gas.", "surface": "Si₀.₅Ge₀.₅(100)-(2×1), with one Cl on each dimer atom. The surface had already been through (*Ge)(*GeCl)(*Si)SiCl + Cl₂(g) → (*Ge)(*Si)SiCl₂ + *GeCl₂. Then came (*Ge)(*Si)SiCl₂ + Cl₂(g) → (*Si)SiCl₃ + *GeCl. Each earlier step gave the lowest such product that a search found, whatever its barrier.", "molecules": ["Cl₂, chlorine"], "method": {"slab": "The slab was cut from the bulk crystal, with 7 atomic layers and an H-capped back. The lowest 2 layers and their H are held. For this record DFT relaxed all but the 32 held atoms of the slab's 84 (Ge₂₈Si₂₈H₁₆Cl₁₂), in a periodic cell of 11.07 by 11.07 Å at 90° (1.22 nm²) that is 30 Å high.", "dft": "Plane-wave PAW DFT, with a cutoff of 510 eV (around which the plane waves fade out), a 2×2 mesh of k-points shifted from Γ by 0.5 and 0.5 of a step, Gaussian smearing of 0.01 eV and a dipole correction. Each gas is one molecule in a box, at the same cutoff. Structures were converged on r²SCAN+rVV10's own forces, to 0.03 eV/Å unless a doubt says otherwise, by our optimiser, in which a learned potential only chooses the next point. Each energy is then a single point with a search for lower electronic states, magnetic ones included. The values in HSE06-D3(BJ), rev-vdW-DF2 and RPBE are such single points on r²SCAN+rVV10's structures, and not those methods' own minima or saddles. RPBE has no dispersion term, so can put a state that dispersion binds, as it does a large adsorbed molecule, far too high.", "search": "Paths were searched with the potential PET-MAD (PET-MAD-S 1.6, learned from r²SCAN without spin), with D3(BJ) added. From 3 choices of reacting atoms it relaxed 112 poses with the bonds half made, tried to climb from 17 of them to saddles, and drove the bonds from 26 other starts, and found 8 paths, repeats included. The choices were of these sorts: end on; side on. 2 of the lowest paths were then tried in DFT. The record gives one that runs downhill from the gas if there is one, and otherwise the lowest, preferring those without side reactions. Each saddle has a negative curvature in DFT, and was followed down on both sides. A lower path, or another reaction altogether, may exist. Any barrier between the gas and the path's start wasn't searched for in DFT. Beside those counts, a second search from 40 new starts, with another learned potential, offered DFT one further path. Paths that begin after some other reaction were refused. That was so for 19 of the first search's tries, so another reaction may come first.", "zero_point_terms": "They are harmonic, from the vibrations of 8 atoms at and around the reacting bonds, with all the others held.", "warnings": "The optimiser's points go through the program's interface for dynamics, which can warn of a trajectory's energy whenever the search jumps to an unrelated structure. A real change of electronic state at a given structure shows against its single point, and is then listed as a doubt."}, "known_errors": ["Where 17 saddles from the same search were set against experiments, mostly for small molecules on silicon and metals, r²SCAN+rVV10's energy from the gas was off by 0.38 eV on average (70% of their mean size), and too low in 16. Against seven measured activation energies of eliminations from silanes, halodisilanes and germanes in the gas, r²SCAN+rVV10 with zero-point terms was off by 0.18 eV on average (8%), and missed our mark on the changes between like reactions (0.28 eV off, or about 100% of their mean size). On those molecules ωB97M-V (7%) and CCSD(T) (5%) met our marks. The highest step of one atom's removal didn't predict the measured activation energies of eight whole etches of Si and SiO₂, and missed our mark. Three of those, all by halogens or their atoms, had a stage for which no path to a stable product was found, and the other five were off by 0.8 eV on average (about 80%).", "In a random 44 steps with a whole barrier, a harder search from another seed moved that by a mean 0.04 eV (3%), and lowered no highest saddle by over 0.05 eV, but in two it found only a barrier 0.3 or 0.5 eV (5 or 48%) higher. Of eight with a partial or stray path, it lowered one by 1.05 eV (75% of those barriers' mean). Of 11 with no barrier, it gave a saddle in one. ", "Energies are electronic ones, extrapolated to no smearing, with no zero-point, thermal or entropy terms and no spin–orbit coupling. They hold for this slab and coverage, and the slab's size wasn't varied for this case.", "A surface that earlier steps prepared may not be in its lowest form. ", "Only this bond was searched, so the etchant may react more easily at another. "], "doubts": ["The alloy is one random arrangement, with each layer half Ge and every dimer Si–Ge, whereas Ge gathers at a real face.", "Some of these results are doubtful; see the notes after them."], "reacting_bonds": {"mechanism_searched": "A search for the cleavage of just this bond found no path from the whole etchant and surface. So this one asked only for one Cl–Cl bond's parting beside it, and the equation tells what followed.", "how_the_search_began": "end on", "bonds_to_break": ["Cl85–Cl86"], "pairs_that_the_search_drew_together": ["Si42–Cl85"]}, "outcome": "One saddle was found on the path.", "values": [{"quantity": "barrier", "definition": "The energy of the saddle less that of the adsorbed complex. The path itself starts 0.57 eV above the latter, and no barrier between those two was calculated.", "eV": {"r²SCAN+rVV10": 1.04, "HSE06-D3(BJ)": 1.36, "rev-vdW-DF2": 0.9, "RPBE": 1.72}, "agreement": "The slab's 3 methods with dispersion span 0.46 eV, or 44% of r²SCAN+rVV10's value.", "zero_point_term_to_add_eV": {"r²SCAN+rVV10": -0.02}}, {"quantity": "saddle's energy from the gas", "definition": "The energy of the saddle less that of the reactants apart. It's negative where the saddle lies below the gas's level.", "eV": {"r²SCAN+rVV10": 0.84, "HSE06-D3(BJ)": 1.13, "rev-vdW-DF2": 0.71, "RPBE": 1.85}, "agreement": "The slab's 3 methods with dispersion agree on the sign, and span 0.42 eV, or 50% of r²SCAN+rVV10's value. RPBE, without dispersion, has the same sign as r²SCAN+rVV10.", "zero_point_term_to_add_eV": {"r²SCAN+rVV10": -0.01}}, {"quantity": "reverse barrier", "definition": "The energy of the saddle less that of the path's end.", "eV": {"r²SCAN+rVV10": 0.08, "HSE06-D3(BJ)": 0.12, "rev-vdW-DF2": -0.01, "RPBE": 0.15}, "agreement": "The slab's 3 methods with dispersion lie on both sides of zero, and span 0.13 eV.", "zero_point_term_to_add_eV": {"r²SCAN+rVV10": -0.01}}, {"quantity": "largest rise", "definition": "Each method's own largest rise from one state to a later one, between the reactants and the products, among the states that it calculated. In r²SCAN+rVV10 it's from the adsorbed complex to the saddle.", "eV": {"r²SCAN+rVV10": 1.04, "HSE06-D3(BJ)": 1.36, "rev-vdW-DF2": 0.91, "RPBE": 1.85}, "agreement": "The slab's 3 methods with dispersion span 0.45 eV, or 43% of r²SCAN+rVV10's value.", "zero_point_term_to_add_eV": {"r²SCAN+rVV10": -0.02}}, {"quantity": "adsorption energy", "definition": "The energy of the adsorbed complex less that of the reactants apart. It's negative where the gas binds, before it reacts. Only places near the reacting sites were searched.", "eV": {"r²SCAN+rVV10": -0.2, "HSE06-D3(BJ)": -0.23, "rev-vdW-DF2": -0.19, "RPBE": 0.14}, "agreement": "The slab's 3 methods with dispersion agree on the sign, and span 0.04 eV, or 20% of r²SCAN+rVV10's value. RPBE, without dispersion, has the opposite sign to r²SCAN+rVV10.", "zero_point_term_to_add_eV": {"r²SCAN+rVV10": 0.01}}, {"quantity": "reaction energy", "definition": "The energy of the path's end less that of the reactants apart. It's negative where the step releases energy. The product is the minimum in which this path ends, and may not be the lowest.", "eV": {"r²SCAN+rVV10": 0.76, "HSE06-D3(BJ)": 1.01, "rev-vdW-DF2": 0.73, "RPBE": 1.7}, "agreement": "The slab's 3 methods with dispersion agree on the sign, and span 0.28 eV, or 37% of r²SCAN+rVV10's value. RPBE, without dispersion, has the same sign as r²SCAN+rVV10.", "zero_point_term_to_add_eV": {"r²SCAN+rVV10": 0.0}}], "rate_constants": {"about": "log₁₀ of rates in s⁻¹ over one saddle at one site, by harmonic transition-state theory. Each takes its method's energies, and r²SCAN+rVV10's quantum vibrations of the atoms that the zero-point terms cover, with those under 50 cm⁻¹ raised to that. The spread is that of the methods with dispersion. It isn't the whole error, since tunnelling, other paths, anharmonic motion and the other atoms' entropy are left out. None is given where a barrier is too low for the theory, or from a molecule that the method binds by under 3kT. They haven't been checked against measurements, and aren't rates of growth or etching.", "tables": [{"of": "From the gas over the saddle. It's for a free site and an ideal gas at 1 Torr, and holds while adsorbed molecules mostly desorb again. None is given where they would mostly fill the site.", "rates": [{"celsius": 25, "log10_per_second": {"r²SCAN+rVV10": -12.3, "HSE06-D3(BJ)": -17.3, "rev-vdW-DF2": -10.2, "RPBE": -29.4}, "spread_in_decades": 7.1}, {"celsius": 250, "log10_per_second": {"r²SCAN+rVV10": -5.9, "HSE06-D3(BJ)": -8.8, "rev-vdW-DF2": -4.8, "RPBE": -15.7}, "spread_in_decades": 4.0}, {"celsius": 600, "log10_per_second": {"r²SCAN+rVV10": -2.4, "HSE06-D3(BJ)": -4.1, "rev-vdW-DF2": -1.7, "RPBE": -8.2}, "spread_in_decades": 2.4}]}, {"of": "From the adsorbed complex over the saddle. The molecule can desorb instead, so this doesn't rank gases by how readily they react.", "rates": [{"celsius": 25, "log10_per_second": {"r²SCAN+rVV10": -5.8, "HSE06-D3(BJ)": -11.2, "rev-vdW-DF2": -3.5, "RPBE": null}, "spread_in_decades": 7.7}, {"celsius": 250, "log10_per_second": {"r²SCAN+rVV10": 1.6, "HSE06-D3(BJ)": -1.4, "rev-vdW-DF2": 3.0, "RPBE": null}, "spread_in_decades": 4.4}]}, {"of": "Backwards from the path's end over the saddle.", "rates": [{"celsius": 25, "log10_per_second": {"r²SCAN+rVV10": 10.7, "HSE06-D3(BJ)": 10.0, "rev-vdW-DF2": null, "RPBE": 9.5}}, {"celsius": 250, "log10_per_second": {"r²SCAN+rVV10": 11.2, "HSE06-D3(BJ)": 10.8, "rev-vdW-DF2": null, "RPBE": 10.5}}, {"celsius": 600, "log10_per_second": {"r²SCAN+rVV10": 11.5, "HSE06-D3(BJ)": 11.3, "rev-vdW-DF2": null, "RPBE": 11.1}}]}]}, "states": {"about": "All of these are r²SCAN+rVV10's, unless a key names another method. An atom's number is its place in the cell, and a bonded neighbour is any atom within about 1.3 times the sum of the covalent radii, which at a saddle can be a mere contact. Energies count from the surface before the step, with any arriving gas far away. An imaginary wavenumber is from DFT's curvature along a direction that the optimiser's model gave, so its size is a lower limit. Bader's charges are left out where their basins were doubtful, and on a slab with covalent bonds between like atoms, where their signs can mislead. Löwdin's are on another scale, and are too positive by the electrons that their orbitals miss, as their mean shows. Atoms' moments are Hirshfeld's. A slab's gap and edges are those of the whole thin slab at its k-points, surface states and underside included, so they aren't the material's own. Those points omit Γ, so they can overstate even the slab's gap, and serve only to compare states. Where a molecule has no bound empty level, its LUMO is a state of its box. The dipole is the whole cell's, and is positive where its positive end is on top.", "in_order": [{"state": "the surface before the step", "is": "a minimum", "bonded_neighbours_Å": {"Si42": "Si37 2.42, Si34 2.45, Si49 2.48, Ge50 2.43"}, "loewdin_charges_e": {"Si42": 0.05, "mean of all atoms": 0.04}, "gap_eV": {"r²SCAN+rVV10": 1.6, "HSE06-D3(BJ)": 2.03}, "band_edges_from_the_vacuum_eV": {"r²SCAN+rVV10": {"highest_filled": -6.46, "lowest_empty": -4.86}, "HSE06-D3(BJ)": {"highest_filled": -6.75, "lowest_empty": -4.72}}, "dipole_e_Å": -1.01}, {"state": "the arriving gas", "is": "a molecule of Cl₂", "lengths_Å": {"Cl85–Cl86": 1.99}, "bonded_neighbours_Å": {"Cl85": "Cl86 1.99", "Cl86": "Cl85 1.99"}, "loewdin_charges_e": {"Cl85": 0.05, "Cl86": 0.05, "mean of all atoms": 0.05}, "homo_lumo_gap_eV": {"r²SCAN+rVV10": 3.47, "HSE06-D3(BJ)": 4.75}}, {"state": "the adsorbed complex", "is": "a minimum off the path, the lowest that was found with the gas whole, which may lie at another site", "energy_eV": -0.2, "lengths_Å": {"Cl85–Cl86": 1.99, "Cl85–Cl73": 3.55, "Cl86–Cl73": 3.62}, "bonded_neighbours_Å": {"Cl73": "Si49 2.08", "Cl85": "Cl86 1.99", "Cl86": "Cl85 1.99"}, "loewdin_charges_e": {"Cl73": -0.21, "Cl85": 0.05, "Cl86": 0.05, "mean of all atoms": 0.04}, "gap_eV": {"r²SCAN+rVV10": 1.6, "HSE06-D3(BJ)": 2.02}, "dipole_e_Å": -1.01}, {"state": "the path's start", "is": "a minimum", "energy_eV": 0.36, "lengths_Å": {"Cl85–Cl86": 2.0, "Si42–Cl85": 4.91}}, {"state": "the saddle", "is": "a saddle", "energy_eV": 0.84, "lengths_Å": {"Cl85–Cl86": 2.44, "Si42–Cl85": 4.25}, "imaginary_wavenumber_per_cm": 184, "bonded_neighbours_Å": {"Si42": "Si37 2.45, Si34 2.50, Si49 2.51, Ge50 2.46", "Cl85": "Si47 2.34, Cl86 2.44", "Cl86": "Cl85 2.44"}, "loewdin_charges_e": {"Si42": 0.06, "Cl85": -0.09, "Cl86": -0.23, "mean of all atoms": 0.04}, "moments_muB": {"cell": 0.0, "Cl86": 0.39, "Ge38": -0.12}, "gap_eV": {"r²SCAN+rVV10": 0.33, "HSE06-D3(BJ)": 0.64}, "dipole_e_Å": -1.25, "other_bonds_since_the_reactants": "Si47–Cl85 formed"}, {"state": "the path's end", "is": "a minimum", "energy_eV": 0.76, "lengths_Å": {"Cl85–Cl86": 3.1, "Si42–Cl85": 4.15}, "bonded_neighbours_Å": {"Si42": "Si37 2.45, Si34 2.49, Si49 2.51, Ge50 2.47", "Cl85": "Si47 2.15", "Cl86": "none"}, "loewdin_charges_e": {"Si42": 0.06, "Cl85": -0.17, "Cl86": -0.23, "mean of all atoms": 0.04}, "moments_muB": {"cell": 0.0, "Cl86": 0.71, "Ge38": -0.23}, "gap_eV": {"r²SCAN+rVV10": 0.26, "HSE06-D3(BJ)": 0.52}, "dipole_e_Å": -1.35, "other_bonds_since_the_reactants": "Si47–Cl85 formed"}]}, "structures": {"about": "Positions in Å of the reacting groups and the atoms that hold them, with the vacuum along +z. The minima and saddles are r²SCAN+rVV10's. The slab is periodic in its plane, so two bonded atoms may be printed a cell apart.", "the path's start": "Si34 5.61 8.24 12.82; Si37 8.21 5.61 12.56; Si42 7.04 6.87 14.30; Si47 9.85 9.66 13.88; Si49 6.40 6.35 16.65; Ge50 9.14 7.79 15.14; Cl85 7.95 11.07 16.68; Cl86 8.10 10.98 18.67", "the saddle": "Si34 5.65 8.23 12.83; Si37 8.21 5.59 12.57; Si42 7.09 6.86 14.35; Si47 9.75 9.78 14.18; Si49 6.51 6.34 16.73; Ge50 9.27 7.64 15.19; Cl85 8.43 10.57 15.94; Cl86 8.13 10.99 18.33", "the path's end": "Si34 5.65 8.24 12.83; Si37 8.20 5.57 12.59; Si42 7.09 6.87 14.34; Si47 9.64 9.86 14.28; Si49 6.51 6.37 16.74; Ge50 9.29 7.63 15.15; Cl85 8.31 10.55 15.82; Cl86 8.30 10.69 18.92"}, "notes_on_the_results": {"doubts": ["The layer is crowded, with a Cl of the reacting atom 3.10 Å from another atom's, and the energies include that strain or its relief.", "The path's start lies 0.57 eV above the adsorbed complex. No path up to it was converged, so a higher saddle may lie there.", "Another proposed path, which might be lower, came to nothing in DFT. The etchant had already reacted where the path began."]}, "run_times": ["search for the lowest product with the learned potential PET-MAD and D3(BJ), 3 runs (82 to 86 atoms): 133 to 223 s each on 16 vCPUs (AMD EPYC).", "r²SCAN+rVV10 relaxation, with the learned potential PET-MAD choosing the steps, 17 runs (80 to 86 atoms): 36 to 335 s each on 16 vCPUs (AMD EPYC, Intel Xeon).", "r²SCAN+rVV10 single point, with a search for lower electronic states, 23 runs (80 to 86 atoms): 65 to 1,125 s each on 16 vCPUs (AMD EPYC, AMD EPYC 9755, Intel Xeon).", "r²SCAN+rVV10 relaxation of a molecule in the DFT code, with the learned potential PET-MAD choosing the steps, 3 runs (2 to 5 atoms): 10 to 28 s each on 8 vCPUs (AMD EPYC).", "r²SCAN+rVV10 single point of a molecule in the DFT code, with a search for lower electronic states, 3 runs (2 to 5 atoms): 13 to 28 s each on 8 vCPUs (AMD EPYC).", "relaxations with the learned potential PET-MAD and D3(BJ) (84 atoms): 131 s on 8 vCPUs (AMD EPYC).", "search for the step's paths with the learned potential PET-MAD and D3(BJ), 2 runs (86 atoms): 1,769 to 3,182 s each on 16 vCPUs (AMD EPYC).", "starts for a second search with the learned potential PET-MAD and D3(BJ), 2 runs (86 atoms): 252 to 299 s each on 8 vCPUs (AMD EPYC).", "searches for saddles and their ends with a learned potential, and not DFT, 2 runs (86 atoms): 26 to 242 s each on one shared H100.", "first guesses at the step's saddles with the learned potential PET-MAD and D3(BJ) (86 atoms): 214 s on 16 vCPUs (Intel Xeon).", "relaxations with a learned potential, and not DFT (81 atoms): 22 s on one shared H100.", "checks of the proposed structures with the learned potential PET-MAD and D3(BJ) (86 atoms): 41 s on 8 vCPUs (AMD EPYC).", "rev-vdW-DF2 single point of a molecule in the DFT code, with a search for lower electronic states, 2 runs (2 to 5 atoms): 9 to 12 s each on 8 vCPUs (AMD EPYC).", "RPBE single point of a molecule in the DFT code, with a search for lower electronic states, 2 runs (2 to 5 atoms): 5 to 7 s each on 8 vCPUs (AMD EPYC).", "HSE06-D3(BJ) single point of a molecule in the DFT code, with a search for lower electronic states, 2 runs (2 to 5 atoms): 9 to 13 s each on 8 vCPUs (AMD EPYC).", "ωB97M-V single point of a molecule in the DFT code, with a search for lower electronic states, 2 runs (2 to 5 atoms): 19 to 57 s each on 8 vCPUs (AMD EPYC).", "rev-vdW-DF2 single point, with a search for lower electronic states, 3 runs (81 to 84 atoms): 50 to 109 s each on 16 vCPUs (AMD EPYC, Intel Xeon).", "RPBE single point, with a search for lower electronic states, 3 runs (81 to 84 atoms): 42 to 48 s each on 16 vCPUs (AMD EPYC).", "HSE06-D3(BJ) single point, with a search for lower electronic states, 3 runs (81 to 84 atoms): 17 to 19 s each on one H200.", "ωB97M-V single point, with a search for lower electronic states, 2 runs (81 to 84 atoms): 38 to 39 s each on one H200.", "r²SCAN+rVV10 force constants by finite differences in the DFT code, 6 runs (81 to 86 atoms): 830 to 6,665 s each on 16 vCPUs (AMD EPYC 9755).", "r²SCAN+rVV10 force constants by finite differences in the DFT code, 2 runs (2 to 5 atoms): 23 to 55 s each on 8 vCPUs (AMD EPYC).", "single points on a second search's paths with the learned potential PET-MAD and D3(BJ) (86 atoms): 85 s on 4 vCPUs (Intel Xeon).", "r²SCAN+rVV10 search for saddles and their ends in the DFT code, with the learned potential PET-MAD choosing the steps, 2 runs (86 atoms): 7,650 to 12,989 s each on 16 vCPUs (AMD EPYC, Intel Xeon).", "rev-vdW-DF2 single points on 3 structures in the DFT code, with a search for lower electronic states (86 atoms): 660 s on 16 vCPUs (Intel Xeon).", "RPBE single points on 3 structures in the DFT code, with a search for lower electronic states (86 atoms): 467 s on 16 vCPUs (Intel Xeon).", "HSE06-D3(BJ) single points on 3 structures in the DFT code, with a search for lower electronic states (86 atoms): 2,363 s on 16 vCPUs (AMD EPYC).", "search for open lines to the bond with the learned potential PET-MAD and D3(BJ) (86 atoms): 492 s on 16 vCPUs (AMD EPYC)."]}